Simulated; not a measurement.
{"formula": "AgNiPtO4", "space_group": "Imma", "property": "plasma frequency and Fermi velocity", "method": {"name": "r²SCAN+U (U = 2.4 eV on Ni)", "program": "The DFT code and BoltzTraP2 26.3.1", "known_error": "In our tests on 28 metals, its plasma frequencies missed the measured ones by 13% in the median and were mostly too high, most of all in the magnets Fe and FeSn, at 1.7 and 2.6 times the measured."}, "notes": ["BoltzTraP2 interpolated the bands from 531 irreducible k-points. The sums over the Fermi surface are at 300 K, without spin–orbit coupling. The plasma frequency is Drude's, unscreened. All electrons are taken to have one mean free path λ, which isn't calculated. Correlations that make electrons heavier are left out.", "These figures depend on the U, and this method can leave a real Mott insulator metallic.", "These are the figures of the magnetic order that is given, and can change much with that order.", "The remaining notes are on the crystal's structure and ground state.", "r²SCAN+U can choose the wrong magnetic order, or give one to a crystal that really has none."], "caution": "Some of these results are doubtful; see the notes after them.", "values": {"plasma_frequency_eV": 1.01, "rms_fermi_velocity_1e5_m_per_s": 1.37, "resistivity_times_mean_free_path_1e-16_ohm_m2": 74.3, "lowest_plasma_frequency_eV": 0.65, "highest_plasma_frequency_eV": 1.34, "resistivity_times_mean_free_path_along_best_axis_1e-16_ohm_m2": 48.2, "resistivity_times_mean_free_path_along_worst_axis_1e-16_ohm_m2": 141, "spin_polarisation_of_current_percent": 100}, "structure": {"cell": {"a": 5.911, "b": 6.299, "c": 8.957}, "sites": [["Ag", "4e", 0, 0.25, 0.6533], ["Ni", "4c", 0.25, 0.25, 0.25], ["Pt", "4a", 0, 0, 0], ["O", "8h", 0, 0.0465, 0.222], ["O", "8i", 0.2163, 0.25, 0.0129]], "relaxed_in": "r²SCAN+U (U = 2.4 eV on Ni)", "starting_structure": "a calculated one from the Alexandria database"}, "ground_state": {"method": "r²SCAN+U", "program": "dft", "energy_above_hull_meV_per_atom": 24, "magnetic_order": "ferromagnetic"}, "notes_on_the_results": {"notes": ["The plasma frequency is 1.34 eV along a, 0.93 along b and 0.65 along c, with a root mean square of 1.01.", "The resistivity times λ is 48.2 × 10⁻¹⁶ Ω m² along a, 79.7 along b and 141 along c, with a harmonic mean of 74.3.", "The mean plasma frequency is 1.01 eV for the majority spin and 0.01 eV for the minority spin, which add in squares. In these sums the two spins have 0.25 and 0.00 states per eV and atom. With one relaxation time, the current's spin polarisation is 100%, in favour of the majority spin.", "In this method it has few carriers, whose number rests on a slight overlap of the bands, so these figures are only rough.", "The remaining notes are on the crystal's structure and ground state.", "The crystal comes out as a metal with its U, which suits insulators: a U favours moments, and an order of charges or orbitals that would open a gap can be missed."]}, "run_times": {"this_property": ["r²SCAN+U single point with band energies, 5 runs (14 atoms, 576 k-points, spin-polarised): from 25 s (bands at 95 k-points) to 48 s (bands at 320 k-points) on 16 vCPUs (AMD EPYC), summing to 3.1 min.", "BoltzTraP2, band interpolation and Boltzmann transport, 3 runs (14 atoms, 10 bands): from 5 s (95 irreducible k-points) to 6 s (531 irreducible k-points) on 4 vCPUs (AMD EPYC), summing to 16 s.", "Together these used 51 vCPU-minutes."]}}